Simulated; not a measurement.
{"formula": "LaFeIn2", "space_group": "Cmcm", "property": "Bader charges", "method": {"name": "r²SCAN, with Bader's analysis of the density", "program": "our DFT code", "known_error": "In our tests on over 100 crystals, our DFT code's and VASP's mean charges of an element differed by 0.01 e in the median, and by about 0.3 e at most, in perchlorates, where our DFT code's match a calculation with all the electrons."}, "notes": ["A Bader charge is not an oxidation state: in a salt it's usually smaller, and in an alloy it also counts how the atoms share the space.", "Our own script averages the atoms' charges, and gives any maximum of the density on a bond between two like atoms of a non-metal or metalloid to those atoms.", "Electrons between the atoms, as in an electride, count as an atom's unless the density has a maximum there.", "The remaining notes are on the crystal's structure and ground state.", "r²SCAN puts the magnetic metals Cr, Fe and Co too low in energy beside many of their compounds, so one that has been made can seem unstable, most of all where that element is among its competing phases.", "r²SCAN can give a metal moments that are too large, or that the real one lacks, and can choose the wrong order."], "structure": {"cell": {"a": 4.434, "b": 11.384, "c": 7.614}, "sites": [["La", "4c", 0, 0.0655, 0.25], ["Fe", "4c", 0, 0.79, 0.25], ["In", "8f", 0, 0.352, 0.0524]], "relaxed_in": "r²SCAN", "starting_structure": "a guess, made by putting other elements into a known structure and scaling its cell"}, "values": {"mean_charges_e": {"La": 1.35, "Fe": -0.35, "In": -0.5}, "mean_basin_volumes_Å3": {"La": 24.4, "Fe": 18.6, "In": 26.5}}, "ground_state": {"method": "r²SCAN", "program": "our DFT code", "energy_above_hull_meV_per_atom": 241, "magnetic_order": "antiferromagnetic"}, "run_times": {"this_property": ["Our DFT code, r²SCAN single point with Bader charges (16 atoms, 270 k-points, spin-polarised): 87 s on 16 vCPUs (AMD EPYC)."]}}